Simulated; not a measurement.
{"formula": "AlTaW2O8", "space_group": "P2/c", "property": "effective masses", "method": {"name": "r²SCAN+U without spin–orbit coupling or phonons, as the bare bands' conductivity masses, averaged over each edge's carriers at 300 K", "program": "The DFT code and BoltzTraP2 26.3.1"}, "notes": ["A carrier's mass is the harmonic mean over directions.", "The distance to the next band is the least at one k-point, among the states within 0.1 eV of the edge.", "Spin–orbit coupling on its heavy atoms can change the masses markedly.", "The moments are held in their order, which a real crystal may have lost at 300 K. Another order, even of nearly the same energy, can halve or double a heavy mass.", "These masses can depend strongly on the U, and with the same U two codes differed by a quarter in one of our tests. Real carriers in such a crystal may hop as small polarons, which are left out.", "Coordinates of k are in the reciprocal axes of the conventional cell.", "The remaining notes are on the crystal's structure and ground state.", "The gap in r²SCAN+U may be too narrow, but a U on Mo or W can also open a gap in a crystal that is really a metal.", "The magnetic orders were compared without spin–orbit coupling, which is strong on W, and can change which is lowest.", "r²SCAN+U can choose the wrong magnetic order, or give one to a crystal that really has none."], "caution": "Some of these results are doubtful; see the notes after them.", "structure": {"cell": {"a": 5.075, "b": 5.56, "c": 10.633, "beta": 119.67}, "sites": [["Al", "2e", 0, 0.1653, 0.25], ["Ta", "2f", 0.5, 0.8631, 0.25], ["W", "4g", 0.2423, 0.3507, 0.9976], ["O", "4g", 0.0223, 0.3799, 0.1205], ["O", "4g", 0.0512, 0.1028, 0.6372], ["O", "4g", 0.4288, 0.133, 0.3581], ["O", "4g", 0.4809, 0.3679, 0.8815]], "relaxed_in": "r²SCAN+U (U = 3 eV on W)", "starting_structure": "a calculated one from the Alexandria database"}, "values": {"electron_mass_mₑ": 1.7, "electron_masses_by_direction_mₑ": {"along b": 0.76, "at 9° from the normal to the bc plane": 2.9, "at 9° from c": 9.8}, "electron_density_of_states_mass_mₑ": 3.2, "effective_density_of_conduction_states_at_300_K_per_cm3": 1.4e+20, "conduction_bottom_at": "Γ", "distance_to_the_next_conduction_band_of_its_spin_eV": 0.0, "hole_mass_mₑ": 8.4, "hole_masses_by_direction_mₑ": {"along c": 4.8, "normal to the bc plane": 11, "along b": 18}, "hole_density_of_states_mass_mₑ": 12, "effective_density_of_valence_states_at_300_K_per_cm3": 9.8e+20, "valence_top_at": "zone-boundary point k = (0.5, 0, −1)", "distance_to_the_next_valence_band_of_its_spin_eV": 0.0}, "ground_state": {"method": "r²SCAN+U", "program": "dft", "energy_above_hull_meV_per_atom": 53, "magnetic_order": "antiferromagnetic"}, "notes_on_the_results": {"notes": ["HSE06 puts the valence top at Γ, so the holes' masses may differ from these.", "The remaining notes are on the crystal's structure and ground state.", "Learned potentials relaxed some other structures of this formula and put them higher, and DFT didn't calculate them, so one may still be lower.", "A U works against bonds between atoms of Mo or W, and favours moments in their place. In this crystal, atoms of Mo or W have moments, and their polyhedra share edges or faces. Not all such neighbours really bond. But if these do, their moments, their couplings and the gap may be false, and a form with shorter bonds may be more stable. An oxide may also seem much more stable than it is: of 36 with such moments, the U lowered the energy above the hull in 28, and by over 100 meV per atom in 11."], "on_the_method": {"known_error": "We have no test on magnets or on bands as narrow as its holes', whose masses depend strongly on the functional and the U, and whose real carriers often hop as small polarons."}}, "run_times": {"this_property": ["r²SCAN+U single point with band energies, 7 runs (24 atoms, 150 k-points, spin-polarised): from 27 s (bands at 1 k-point) to 2.7 min (bands at 320 k-points) on 16 vCPUs (AMD EPYC), summing to 9.1 min.", "BoltzTraP2, band interpolation and Boltzmann transport (24 atoms, 12 bands, 613 irreducible k-points): 27 s on 4 vCPUs (AMD EPYC).", "Together these used 2.4 vCPU-hours."]}}